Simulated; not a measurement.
{"formula": "AgPd2O4", "space_group": "Fd-3m", "property": "relaxed structure and formation energy", "method": {"name": "r²SCAN", "program": "dft", "known_error": "On oxides and halides in our tests, it missed measured formation enthalpies by 0.07 eV per atom and volumes by 1% on average. Its competing phases and elements may have used any of our builds. Put on one zero, their energies agreed within 0.13 meV per atom in nine of ten, but about one magnetic run in fifty ended in another state."}, "notes": ["A learned potential took the relaxation's first steps, and DFT finished it. No distortion of lower symmetry was looked for, except any that an order of spins or orbitals brings, so the crystal may be unstable against one.", "The hull is built from a list of measured and predicted phases of these elements, in the same method. Most of those were relaxed by a learned potential and then loosely by DFT, which in a few left the potential's cell as it was.", "In our tests the cohesive energies of 22 transition metals missed by 0.4 eV per atom on average, and a compound carries its elements' errors in proportion.", "The states at the Fermi level are averaged over about 0.1 eV.", "The formation energy is relative to fcc Ag, fcc Pd (ferromagnetic in r²SCAN, unlike the real metal; the moments lower that metal by about 10 meV per Pd atom) and O₂ molecules.", "Our list of phases has no other structure of this formula, so none was compared.", "r²SCAN puts Cu's and Ag's filled d levels too high, so such a compound's gap is typically 0.8 to 1.5 eV too narrow, and can close."], "structure": {"origin_choice": 2, "cell": {"a": 8.92}, "sites": [["Ag", "8a", 0.125, 0.125, 0.125], ["Pd", "16d", 0.5, 0.5, 0.5], ["O", "32e", 0.27, 0.27, 0.27]], "relaxed_in": "r²SCAN", "before_relaxation": {"source": "a calculated one from the Open Quantum Materials Database", "space_group": "Fd-3m", "origin_choice": 2, "cell": {"a": 8.927}, "sites": [["Ag", "8a", 0.125, 0.125, 0.125], ["Pd", "16d", 0.5, 0.5, 0.5], ["O", "32e", 0.2688, 0.2688, 0.2688]]}}, "values": {"formation_energy_eV_per_atom": -0.397, "energy_above_hull_meV_per_atom": 77, "cohesive_energy_eV_per_atom": 3.6, "band_gap_eV": 0.0, "states_at_fermi_level_per_eV_per_atom": 0.27, "unenhanced_sommerfeld_coefficient_mJ_per_K2_per_mol_of_atoms": 0.65, "density_g_per_cm3": 7.2, "volume_Å3_per_atom": 12.67, "magnetic_order": "none", "dimensions_of_bonding": 3, "is_polar": false, "nearest_neighbours_Å": {"Pd–O": 2.07, "Ag–O": 2.24}, "neighbours": {"Ag": "4 O at 2.24 Å [AgO₄ tetrahedron]", "Pd": "6 O at 2.07 Å [PdO₆ octahedron, angles 80 to 100°]", "O": "3 Pd at 2.07 Å and 1 Ag at 2.24 Å"}, "shortest_distances_of_other_pairs_Å": {"Pd–Pd": 3.15, "Ag–Pd": 3.7, "Ag–Ag": 3.86}, "lowest_mixture_of_other_formulas": [{"formula": "AgPd3O6", "space_group": "Cmmm", "share_of_atoms": 0.714, "formation_energy_eV_per_atom": -0.489, "structure_is_from": "OQMD"}, {"formula": "AgPdO2", "space_group": "P2/m", "share_of_atoms": 0.286, "formation_energy_eV_per_atom": -0.437, "structure_is_from": "the Materials Project"}], "energy_above_that_mixture_meV_per_atom": 77}, "notes_on_the_results": {"notes": ["Through its 4 O, Ag shares corners with 12 Pd. Through its 6 O, Pd shares edges with 6 Pd, and corners with 6 Ag.", "No lower state came from starting with parallel or opposed spins.", "It has no gap, as the valence and conduction bands overlap, by at least 0.63 eV."]}, "run_times": {"relaxation_and_ground_state": ["The learned potential PET-MAD, first guess at the structure, which DFT may not use (14 atoms): 7 s on 4 vCPUs (AMD EPYC).", "r²SCAN single point, 14 runs: from 6 s (14 atoms, 5×5×5 k-mesh, light settings) to 42 s (28 atoms, 64 k-points, spin-polarised, light settings) on 4 vCPUs (Intel Xeon), summing to 3.7 min.", "r²SCAN single point (28 atoms, 64 k-points, spin-polarised, light settings): 9 s on 16 vCPUs (AMD EPYC).", "r²SCAN relaxation (14 atoms, 6×6×6 k-mesh, 4 steps): 11 s on 4 vCPUs (Intel Xeon).", "r²SCAN single point with band energies, 2 runs (14 atoms, 7×7×7 k-mesh): 7 s (bands at 5 k-points) and 17 s (bands at 68 k-points) on 4 vCPUs (Intel Xeon).", "r²SCAN single point with band energies (14 atoms, 7×7×7 k-mesh, bands at 145 k-points): 25 s on 16 vCPUs (Intel Xeon).", "Together these used 27 vCPU-minutes."]}}